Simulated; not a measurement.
{"property": "how strain changes a point defect's energies", "host": "bcc Ta", "formula": "Ta", "defect": "Zr on a site of Ta", "symbol": "Zr_Ta", "method": "Plane-wave PAW DFT, in a supercell of 128 sites with 6×6×6 k-points, Methfessel–Paxton smearing of 0.2 eV and the defect's own symmetry, at 0 K and without vibrations, dispersion or spin–orbit coupling. It started on that site and was rattled and relaxed, and no other site was searched. PBEsol relaxed the atoms to 0.005 eV/Å without strain, and to 0.01 at each strain of the series. r²SCAN and RPBE each moved the atoms again, without strain. Each method has its own lattice and elastic constants, and its cutoff's middle is 390 eV in PBEsol, 450 eV in r²SCAN and 390 eV in RPBE. Each relaxed cell was searched for lower electronic states of that symmetry. A strained one starts from the unstrained structure and magnetic order, so another form may come lower under strain. Dipoles come from the stress less the perfect supercell's, averaged over the defect's own symmetry.", "known_error": "On about 4×4×4 k-points the main method (PBEsol, or RPBE in Fe, Co and Ni) missed 63 measured volumes of solutes and vacancies in elemental metals by just over 25% of their mean size on average, with every clear sign right, which narrowly fails a mark that was set beforehand. It was worst in iron and for both vacancies that were checked, whose contractions came out about twice the measured ones. No compound was checked. The series' departures from straight lines depend on the k-mesh, and are unsure.", "definitions": "Strain and stress are positive in tension. The conventional cell's a lies along x and its b in the plane of x and y, and tensors are listed as xx, yy, zz, yz, xz and xy. The elastic dipole is minus the formation energy's slope in the strain, with the atoms' chemical potentials fixed. The relaxation volume is that energy's slope in the pressure, where 1 Å³ is 6.24 meV/GPa. It's the crystal's change of volume at a fixed number of sites. An atom's listed neighbours are only its nearest, and may leave out bonds that are over about a tenth longer. Under biaxial strain the crystal is a film on the named plane with a free face, and under uniaxial stress a bar along the named direction with free sides, both by linear elasticity.", "notes": [], "host_crystal": {"space_group": "Im-3m", "a_b_c_Å": {"PBEsol": [3.281, 3.281, 3.281], "r²SCAN": [3.304, 3.304, 3.304], "RPBE": [3.339, 3.339, 3.339]}, "volume_per_atom_Å3": {"PBEsol": 17.65, "r²SCAN": 18.04, "RPBE": 18.61}, "bulk_modulus_GPa": {"PBEsol": 206, "r²SCAN": 201, "RPBE": 186}, "elastic_constants_in_PBEsol_GPa": {"C11": 286, "C12": 166, "C44": 77}}, "structure_in_PBEsol": {"point_group_within_0.04_Å": "m-3m", "in_words": "One Zr has 8 Ta at 2.89 Å, and lies on a site of Ta, which in the perfect crystal has 8 neighbours at a mean 2.84 Å.", "nearest_atoms_Å": ["Zr 0.00 0.00 0.00", "Ta 1.67 1.67 -1.67", "Ta -1.67 -1.67 1.67", "Ta -1.67 -1.67 -1.67", "Ta -1.67 1.67 -1.67", "Ta 1.67 1.67 1.67", "Ta 1.67 -1.67 -1.67", "Ta 1.67 -1.67 1.67", "Ta -1.67 1.67 1.67"]}, "Bader_charges_and_volumes_in_PBEsol": "Zr +0.75 e and 15.3 Å³", "elastic_dipole_eV": {"PBEsol": [4.5, 4.5, 4.5, 0.0, 0.0, 0.0], "r²SCAN": [5.0, 5.0, 5.0, 0.0, 0.0, 0.0], "RPBE": [4.6, 4.6, 4.6, 0.0, 0.0, 0.0]}, "relaxation_volume_Å3": {"PBEsol": 3.5, "r²SCAN": 4.0, "RPBE": 4.0}, "slopes_of_the_formation_energy": {"meV_per_%_of_biaxial_strain": {"(1 1 0)": {"PBEsol": -43, "r²SCAN": -48, "RPBE": -46}}, "meV_per_%_of_strain_under_uniaxial_stress": {"[1 0 0]": {"PBEsol": -12, "r²SCAN": -13, "RPBE": -11}}}, "agreement_of_the_methods": "Each of the defect's volumes and slopes has 3 methods. Of the 3 that aren't close to zero, they agree on every sign, and their range is a median 10% of the largest size.", "series_in_PBEsol": {"hydrostatic_pressure": {"volume_change_%": [-1.5, 0.0, 1.5], "pressure_GPa": [3.18, 0.0, -3.0], "defect": {"change_in_formation_energy_meV": [67, 0, -68], "mean_distance_from_Zr_to_its_8_nearest_Ta_Å": [2.875, 2.892, 2.909]}}, "biaxial_strain_on_(1 1 0)": {"strain_%": [-2.0, -1.0, 0.0, 1.0, 2.0], "stress_GPa": [-6.45, -3.11, 0.0, 2.81, 5.25], "volume_change_per_unit_strain": 0.96, "defect": {"change_in_formation_energy_meV": [79, 42, 0, -45, -93], "mean_distance_from_Zr_to_its_8_nearest_Ta_Å": [2.87, 2.881, 2.892, 2.904, 2.916]}}, "uniaxial_stress_along_[1 0 0]": {"strain_%": [-1.0, 0.0, 1.0], "stress_GPa": [-1.66, 0.0, 1.61], "volume_change_per_unit_strain": 0.26, "defect": {"change_in_formation_energy_meV": [12, 0, -12], "mean_distance_from_Zr_to_its_8_nearest_Ta_Å": [2.889, 2.892, 2.895]}}}, "run_times": ["PBEsol relaxation, in the DFT code (128 atoms): 276 s on 32 vCPUs (AMD EPYC 9755).", "PBEsol relaxation and search for lower states of the perfect supercell, in the DFT code (128 atoms): 123 s on 32 vCPUs (AMD EPYC).", "PBEsol relaxation and search for lower states, in the DFT code (128 atoms): 1,065 s on 32 vCPUs (Intel Xeon).", "PBEsol relaxations and searches for lower states under strain of the perfect supercell, in the DFT code, 3 runs (128 atoms): 315 to 1,614 s each on 32 vCPUs (AMD EPYC).", "PBEsol relaxations and searches for lower states under strain, in the DFT code, 3 runs (128 atoms): 2,011 to 4,519 s each on 32 vCPUs (AMD EPYC, Intel Xeon).", "PBEsol relaxations and searches for lower states under strain, in the DFT code, in which at least one calculation stopped for want of memory (128 atoms): 576 s on 32 vCPUs (AMD EPYC).", "r²SCAN relaxation and search for lower states of the perfect supercell, in the DFT code (128 atoms): 304 s on 32 vCPUs (AMD EPYC).", "r²SCAN relaxation and search for lower states, in the DFT code (128 atoms): 1,158 s on 32 vCPUs (AMD EPYC).", "RPBE relaxation and search for lower states of the perfect supercell, in the DFT code (128 atoms): 116 s on 32 vCPUs (AMD EPYC).", "RPBE relaxation and search for lower states, in the DFT code (128 atoms): 1,664 s on 32 vCPUs (Intel Xeon)."]}